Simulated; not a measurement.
{"formula": "Ti8AlBi2", "space_group": "C2/m", "property": "relaxed structure and formation energy", "method": {"name": "r²SCAN", "program": "our DFT code", "known_error": "On alloys and other crystals with few anions or none in our tests, it missed measured formation enthalpies by 0.05 eV per atom and volumes by 1.5% on average. Its competing phases and elements may have used any of our builds. Put on one zero, their energies agreed within 0.13 meV per atom in nine of ten, but about one magnetic run in fifty ended in another state."}, "notes": ["A learned potential took the relaxation's first steps, and DFT finished it. No distortion of lower symmetry was looked for, except any that an order of spins or orbitals brings, so the crystal may be unstable against one.", "The values with spin–orbit coupling rest on a further run, with no atom moved and the spins started along c. All the others leave it out. In our tests on six compounds, our DFT code and VASP differed by 0.01 eV per atom on average in the coupling's effect on the formation energy.", "The hull is built from a list of measured and predicted phases of these elements, in the same method. Most of those were relaxed by a learned potential and then loosely by DFT, which in a few left the potential's cell as it was.", "In our tests the cohesive energies of 22 transition metals missed by 0.4 eV per atom on average, and a compound carries its elements' errors in proportion.", "Without spin–orbit coupling, which lowers free atoms of Tl, Pb, Bi and Po, the cohesive energy is too high.", "The states at the Fermi level are averaged over about 0.1 eV.", "A label such as Ti1 counts that element's sites, in the structure's order.", "The formation energy is relative to ω-Ti (lower in r²SCAN than its usual form), fcc Al and rhombohedral Bi.", "Our list of phases has no other structure of this formula, so none was compared.", "r²SCAN can give a metal moments that are too large, or that the real one lacks, and can choose the wrong order."], "caution": "Some of these results are doubtful; see the notes after them.", "structure": {"cell": {"a": 15.979, "b": 3.872, "c": 7.096, "beta": 110.24}, "sites": [["Ti", "4i", 0.0754, 0, 0.4433], ["Ti", "4i", 0.1709, 0, 0.9256], ["Ti", "4i", 0.3657, 0, 0.8025], ["Ti", "4i", 0.4593, 0, 0.2416], ["Al", "2a", 0, 0, 0], ["Bi", "4i", 0.2915, 0, 0.3384]], "relaxed_in": "r²SCAN", "before_relaxation": {"source": "a calculated one from the Alexandria database", "space_group": "C2/m", "cell": {"a": 15.874, "b": 3.907, "c": 7.049, "beta": 109.77}, "sites": [["Ti", "4i", 0.0765, 0, 0.4413], ["Ti", "4i", 0.1681, 0, 0.9225], ["Ti", "4i", 0.3698, 0, 0.8112], ["Ti", "4i", 0.4606, 0, 0.2391], ["Al", "2a", 0, 0, 0], ["Bi", "4i", 0.2893, 0, 0.3384]]}}, "values": {"formation_energy_eV_per_atom": -0.196, "energy_above_hull_meV_per_atom": 48, "cohesive_energy_eV_per_atom": 4.34, "band_gap_eV": 0.0, "states_at_fermi_level_per_eV_per_atom": 0.52, "unenhanced_sommerfeld_coefficient_mJ_per_K2_per_mol_of_atoms": 1.23, "density_g_per_cm3": 6.67, "volume_Å3_per_atom": 18.73, "magnetic_order": "antiferromagnetic", "kind_of_order_is_decided_in_this_method": true, "net_moment_μB_per_formula_unit": 0.0, "formation_energy_with_spin_orbit_eV_per_atom": -0.179, "band_gap_with_spin_orbit_eV": 0.0, "states_at_fermi_level_with_spin_orbit_per_eV_per_atom": 0.52, "dimensions_of_bonding": 3, "is_polar": false, "nearest_neighbours_Å": {"Ti–Ti": 2.72, "Ti–Al": 2.81, "Ti–Bi": 2.9}, "neighbours": {"Ti1": "8 Ti at 2.72 to 3.23 Å, 2 Bi at 2.90 Å and 1 Al at 2.95 Å", "Ti2": "8 Ti at 2.79 to 3.51 Å, 3 Bi at 2.90 Å and 1 Al at 2.96 Å", "Ti3": "2 Al at 2.87 Å, 7 Ti (6 at 2.92 to 2.97 and 1 at 3.51 Å) and 3 Bi (2 at 3.05 and 1 at 3.09 Å)", "Ti4": "9 Ti at 2.72 to 3.44 Å, 2 Al at 2.81 Å and 1 Bi at 2.99 Å", "Al": "12 Ti at 2.81 to 2.96 Å [cuboctahedron]", "Bi": "9 Ti at 2.90 to 3.09 Å"}, "shortest_distances_of_other_pairs_Å": {"Bi–Bi": 3.59, "Al–Al": 3.87}, "lowest_mixture_of_other_formulas": [{"formula": "Ti3Al", "space_group": "P6_3/mmc", "share_of_atoms": 0.364, "formation_energy_eV_per_atom": -0.296, "structure_is_from": "the Materials Project"}, {"formula": "Ti3Bi", "space_group": "C2/m", "share_of_atoms": 0.364, "formation_energy_eV_per_atom": -0.189, "structure_is_from": "our own calculations"}, {"formula": "Ti2Bi", "space_group": "I4/mmm", "share_of_atoms": 0.273, "formation_energy_eV_per_atom": -0.248, "structure_is_from": "the Materials Project"}], "energy_above_that_mixture_meV_per_atom": 48}, "notes_on_the_results": {"notes": ["In its magnetic order, a distortion strains the crystal by up to 0.3% and shifts atoms by up to 0.02 Å, which is averaged out in the structure that is given."]}, "run_times": {"relaxation_and_ground_state": ["The learned potential PET-MAD, first guess at the structure, which DFT may not use (11 atoms): 17 s on 4 vCPUs (AMD EPYC).", "Our DFT code, r²SCAN single point, 2 runs (11 atoms): 13 s (240 k-points, light settings) and 26 s (48 k-points, spin-polarised) on 4 vCPUs (AMD EPYC).", "Our DFT code, r²SCAN single point, 46 runs (spin-polarised): from 10 s (11 atoms, 240 k-points, light settings) to 4.0 min (22 atoms, 120 k-points, light settings) on 16 vCPUs (AMD EPYC), summing to 39 min.", "Our DFT code, r²SCAN relaxation, 2 runs (spin-polarised): 40 s (11 atoms, 200 k-points, 7 steps) and 74 s (22 atoms, 120 k-points, 6 steps) on 16 vCPUs (AMD EPYC).", "Our DFT code, r²SCAN single point, 2 runs (11 atoms, 240 k-points, spin-polarised, light settings): 41 to 78 s each on 16 vCPUs (AMD EPYC).", "Our DFT code, r²SCAN single point with band energies (22 atoms, 240 k-points, bands at 314 k-points, spin-polarised): 2.9 min on 16 vCPUs (AMD EPYC).", "Our DFT code, r²SCAN single point with density of states (22 atoms, 48 k-points, 384-point k-mesh for the density of states, spin-polarised): 55 s on 16 vCPUs (AMD EPYC).", "Our DFT code, r²SCAN+SOC single point with density of states (22 atoms, 48 k-points, 384-point k-mesh for the density of states): 4.3 min on 16 vCPUs (AMD EPYC).", "Together these used 14 vCPU-hours."]}}